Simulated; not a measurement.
{"formula": "Ca2CoNbO6", "space_group": "P2_1/c", "property": "lattice thermal conductivity", "of": {"temperature_K": 300}, "method": {"name": "the phonons' Boltzmann equation with three-phonon, four-phonon and isotope scattering, and wave-like tunnelling between branches, on forces from r²SCAN+U", "program": "The DFT code, phono3py 4.13 and FourPhonon 1.3, with our own scripts for the force constants", "known_error": "In our test of r²SCAN near 300 K on 44 crystals that are bonded in three dimensions, it lay typically 13% above single crystals' measured values and 50% above polycrystals', and one in ten was off by a factor of 2."}, "notes": ["The crystal is taken as perfectly ordered, and any mixing of its elements on one kind of site, as in a solid solution, would usually lower the conductivity, and greatly if their masses differ widely.", "The conductivity is a mean over directions, for the perfect lattice as it is at 0 K, whether or not that survives to this temperature.", "The force constants were fitted to the forces in 70 randomly displaced supercells, with Born charges found by perturbation theory with r²SCAN+U.", "The strongest bonds set the cubic forces' share, which says little of a loosely held atom.", "The carriers' medians are weighted by the heat that each mode carries, and that of the free path needn't be the product of the other two. These medians follow whichever modes still carry the heat, so more scattering can raise them.", "Branches are counted from the lowest at each wavevector.", "The phonons' mesh has 315 wavevectors, and a listed mode's share of the heat is that of all its equivalent wavevectors together. The modes nearest Γ also stand for the longer waves that the mesh misses, so their shares, and those of the lowest frequencies, depend on the mesh.", "Tunnelling between branches is in the conductivity, and is left out of the shares of the heat and of the medians.", "An element's sites are numbered in the order in which the structure lists them.", "Wavevectors q are in the reciprocal axes of the conventional cell.", "The remaining notes are on the crystal's structure and ground state.", "In a compound of low-spin Fe, Co or Ni without moments, the gap in r²SCAN+U can be too wide as well as too narrow."], "values": {"conductivity_W_per_m_K": 8.0, "conductivity_by_axis_W_per_m_K": {"a": 8.1, "b": 7.6, "c": 8.0}, "principal_conductivities_W_per_m_K": [7.6, 7.9, 8.4], "isotopically_pure_conductivity_W_per_m_K": 8.0, "conductivity_in_100_nm_grains_W_per_m_K": 5.2, "conductivity_by_axis_within_one_100_nm_grain_W_per_m_K": {"a": 5.3, "b": 5.0, "c": 5.2}, "frequency_below_which_heat_is_carried_in_100_nm_grains_cm-1": {"50%": 100, "90%": 313}, "percent_of_heat_by_the_lowest_three_branches_in_100_nm_grains": 60, "lattice_thermal_diffusivity_mm2_per_s": 2.8, "isochoric_heat_capacity_MJ_per_m3_K": 2.87, "heat_carriers": {"median_free_path_nm": 56, "median_speed_km_per_s": 4.1, "median_lifetime_ps": 10, "percent_of_heat_capacity_that_carries_half_the_heat": 0.45}, "frequency_below_which_heat_is_carried_cm-1": {"50%": 80, "90%": 253}, "percent_of_heat_by_frequency_cm-1": {"0 to 50": 19, "50 to 100": 44, "100 to 150": 15, "150 to 200": 6, "200 to 250": 5, "250 to 300": 3, "300 to 350": 2, "350 to 400": 1, "over 400": 4}, "percent_of_heat_by_branch": {"1": 25, "2": 23, "3": 26, "4": 1, "5": 4, "6": 1, "7 to 60": 20}, "modes_that_carry_the_most_heat": [{"branch": 3, "at": "q = (1/9, 0, 0)", "equivalent_wavevectors": 2, "frequency_cm-1": 68, "speed_km_per_s": 7.8, "lifetime_ps": 24, "percent_of_heat": 4.0}, {"branch": 3, "at": "q = (1/9, 0, −1/5)", "equivalent_wavevectors": 2, "frequency_cm-1": 64, "speed_km_per_s": 7.7, "lifetime_ps": 22, "percent_of_heat": 3.5}, {"branch": 3, "at": "q = (0, 1/7, 1/5)", "equivalent_wavevectors": 4, "frequency_cm-1": 100, "speed_km_per_s": 7.7, "lifetime_ps": 12, "percent_of_heat": 3.4}, {"branch": 3, "at": "q = (0, 1/7, 0)", "equivalent_wavevectors": 2, "frequency_cm-1": 68, "speed_km_per_s": 7.4, "lifetime_ps": 18, "percent_of_heat": 3.3}, {"branch": 3, "at": "q = (1/9, 1/7, −1/5)", "equivalent_wavevectors": 4, "frequency_cm-1": 97, "speed_km_per_s": 7.5, "lifetime_ps": 10, "percent_of_heat": 2.9}, {"branch": 3, "at": "q = (0, 0, 1/5)", "equivalent_wavevectors": 2, "frequency_cm-1": 74, "speed_km_per_s": 8.1, "lifetime_ps": 16, "percent_of_heat": 2.8}, {"branch": 3, "at": "q = (1/9, 1/7, 0)", "equivalent_wavevectors": 4, "frequency_cm-1": 98, "speed_km_per_s": 7.3, "lifetime_ps": 10, "percent_of_heat": 2.8}, {"branch": 2, "at": "q = (1/9, 0, 0)", "equivalent_wavevectors": 2, "frequency_cm-1": 41, "speed_km_per_s": 4.6, "lifetime_ps": 37, "percent_of_heat": 2.1}], "heat_capacity_weighted_anharmonic_linewidth_percent_of_frequency": 1.7, "cubic_forces_at_classical_thermal_displacements_percent_of_harmonic": 14, "four_phonon_percent_of_heat_carrying_phonons_scattering": 7, "tunnelling_percent_of_conductivity": 7}, "structure": {"cell": {"a": 5.351, "b": 5.419, "c": 9.276, "beta": 124.98}, "sites": [["Ca", "4e", 0.2398, 0.0404, 0.7484], ["Co", "2a", 0, 0, 0], ["Nb", "2d", 0.5, 0, 0.5], ["O", "4e", 0.1682, 0.2147, 0.4623], ["O", "4e", 0.2465, 0.7079, 0.461], ["O", "4e", 0.3198, 0.0164, 0.2459]], "relaxed_in": "r²SCAN+U (U = 2.3 eV on Co)", "starting_structure": "a calculated one from the Alexandria database"}, "ground_state": {"method": "r²SCAN+U", "program": "dft", "energy_above_hull_meV_per_atom": 20, "magnetic_order": "none"}, "notes_on_the_results": {"notes": ["The direction of the lowest principal value lies along b.", "The conductivity would be 7% higher without four-phonon scattering, and unchanged in the relaxation-time approximation.", "Our own correction for the longest sound waves, which phono3py's mesh samples poorly, gives 18% of the conductivity.", "The grains' walls are taken to scatter every phonon. The conductivity in grains includes 0.58 W/(m K) of tunnelling, which was calculated again with the walls' scattering added to the modes' widths. The values by axis within one grain include tunnelling.", "Tunnelling isn't calculated again for the mean values without four-phonon scattering and with one isotope of each element, but is held at 0.58 W/(m K).", "By the fitted force constants, the lowest optical mode at Γ is 121 cm⁻¹, moving the atoms mostly along a, with 43% of its kinetic energy on Nb, 34% on Ca and 16% on O; and the lowest mode of the waves that double the cell, at q = (0, 0, 1/2), is 87 cm⁻¹, moving the atoms mostly along a, with 34% of its kinetic energy on Nb, 27% on Ca, 25% on O (10% on O1) and 14% on Co. A mode can be low because its atoms are heavy, so these shares needn't show which atom is held most loosely.", "A separate calculation of its harmonic spectrum, by frozen waves, found no imaginary mode at its own wavevectors."]}, "run_times": {"this_property": ["Drawing of randomly displaced supercells: 2 s on 4 vCPUs (Intel Xeon).", "r²SCAN+U single point, 70 runs: from 7 s (80 atoms, 4 k-points) to 38 s (100 atoms, 6 k-points) on 16 vCPUs, summing to 25 min.", "r²SCAN+U single point, 4 runs (60 atoms, 6 k-points): 26 to 30 s each on 4 vCPUs (Intel Xeon), summing to 1.8 min.", "r²SCAN+U DFPT permittivity and Born charges with their ground state (20 atoms, 72 k-points, further k-points of its own for the field's response): 49 s on 16 vCPUs (Intel Xeon).", "phono3py and FourPhonon, phonon Boltzmann transport with three-phonon scattering and randomly sampled four-phonon processes, after a fit of force constants to given forces (20 atoms, 315 three-phonon q-points): 4.9 min on 16 vCPUs (AMD EPYC).", "Together these used 8.4 vCPU-hours."]}}